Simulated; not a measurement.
{"formula": "AgCd2GaSe4", "space_group": "Cm", "property": "infrared spectrum", "method": {"name": "r²SCAN+rVV10, from the harmonic vibrations at Γ and the Born charges, with the response to a field in r²SCAN", "program": "dft", "known_error": "In our tests of r²SCAN on 200 measured infrared and Raman lines of 41 crystals, half of the frequencies were within 1.6% and nine in ten within 7%, soft ones worst, but no intensity was compared with a measurement."}, "notes": ["By symmetry, the optical modes are 14A′ + 7A″, seen in both Raman and infrared spectra.", "Only a few kinds of bond are examined in naming a mode's motion, so it may also stretch others.", "The lines are at their harmonic, transverse frequencies. Stability away from Γ wasn't calculated. Intensities are areas, averaged over directions and for a mole of the formula as it's written. A relative one has the largest as 100. Brackets give the direction of the field that is absorbed. Only the main shares of the kinetic energy are given.", "The remaining notes are on the crystal's structure and ground state.", "r²SCAN+rVV10 puts Cu's and Ag's filled d levels too high, so such a compound's gap is typically 0.6 to 1.1 eV too narrow, and can close."], "caution": "Some of these results are doubtful; see the notes after them.", "structure": {"cell": {"a": 15.322, "b": 4.169, "c": 7.362, "beta": 115.85}, "sites": [["Ag", "2a", 0, 0, 0], ["Cd", "2a", 0.2301, 0, 0.8917], ["Cd", "2a", 0.7533, 0, 0.4414], ["Ga", "2a", 0.4923, 0, 0.4619], ["Se", "2a", 0.0377, 0, 0.6782], ["Se", "2a", 0.3154, 0, 0.3036], ["Se", "2a", 0.5635, 0, 0.2344], ["Se", "2a", 0.8103, 0, 0.8243]], "relaxed_in": "r²SCAN+rVV10", "starting_structure": "a calculated one from the Materials Project"}, "values": {"infrared_active_lines": 21, "strongest_line_cm-1": null}, "ground_state": {"method": "r²SCAN+rVV10", "program": "dft", "energy_above_hull_meV_per_atom": 50, "magnetic_order": "none"}, "notes_on_the_results": {"notes": ["In r²SCAN+rVV10 the least direct gap is only 0.12 eV, under our limit of 0.3 eV, below which the response to a field may not be converged. So the spectrum's numbers are only as calculated, and none but the number of lines counts as a value.", "The Born charges, as means over directions and each element's atoms, are 1.22 for Ag, 2.19 for Cd, 2.61 for Ga and −2.05 for Se. A line's dipole needn't follow from the mean Born charges, since their principal values run from 1.76 to 2.67 for Cd, from 1.95 to 3.22 for Ga and from −3.45 to −1.14 for Se.", "The lowest frequency is too near zero to tell whether the crystal would distort, since for such a vibration a real one under 20 cm⁻¹ can't be told from an imaginary one.", "The highest longitudinal wave lies at 272 cm⁻¹.", "The remaining notes are on the crystal's structure and ground state.", "Another structure of this formula, one from Alexandria in space group I-42m, lies 48 meV per atom below the crystal."]}, "run_times": {"this_property": ["r²SCAN+rVV10 finite-difference Γ-point phonons with their ground state (8 atoms, 200 k-points): 3.8 min on 16 vCPUs (AMD EPYC).", "r²SCAN DFPT permittivity and Born charges with their ground state (8 atoms, 200 k-points, 2,000-point k-mesh for the density and further k-points of its own for the field's response): 13 s on one H100 GPU.", "Together these used 60 vCPU-minutes and 13 s of an H100."]}}